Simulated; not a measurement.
{"formula": "KNaS2", "space_group": "P-62m", "property": "effective masses", "method": {"name": "r²SCAN+rVV10 without spin–orbit coupling or phonons, as the bare bands' conductivity masses, averaged over each edge's carriers at 300 K", "program": "The DFT code and BoltzTraP2 26.3.1", "known_error": "In our tests against HSE06 with spin–orbit coupling, r²SCAN's mean masses were 8% off for the electrons of 12 semiconductors and 13% off for the holes of nine, which were mostly too light."}, "notes": ["A carrier's mass is the harmonic mean over directions.", "The distance to the next band is the least at one k-point, among the states within 0.1 eV of the edge.", "The remaining notes are on the crystal's structure and ground state.", "The gap in r²SCAN+rVV10 is typically 20 to 30% too narrow, by our tests."], "values": {"electron_mass_mₑ": 0.55, "electron_masses_by_direction_mₑ": {"in the ab plane": 5.6, "along c": 0.2}, "electron_density_of_states_mass_mₑ": 1.4, "effective_density_of_conduction_states_at_300_K_per_cm3": 4.2e+19, "conduction_bottom_at": "A", "distance_to_the_next_conduction_band_eV": 0.21, "hole_mass_mₑ": 1.9, "hole_masses_by_direction_mₑ": {"in the ab plane": 2.7, "along c": 1.1}, "hole_density_of_states_mass_mₑ": 3.0, "effective_density_of_valence_states_at_300_K_per_cm3": 1.3e+20, "valence_top_at": "Γ", "distance_to_the_next_valence_band_eV": 0.0}, "structure": {"cell": {"a": 7.945, "c": 5.728}, "sites": [["K", "3f", 0.3632, 0, 0], ["Na", "3g", 0.6886, 0, 0.5], ["S", "2e", 0, 0, 0.188], ["S", "4h", "1/3", "2/3", 0.3149]], "relaxed_in": "r²SCAN+rVV10", "starting_structure": "a calculated one from the Open Quantum Materials Database"}, "ground_state": {"method": "r²SCAN+rVV10", "program": "dft", "energy_above_hull_meV_per_atom": 46, "magnetic_order": "none"}, "notes_on_the_results": {"notes": ["Two bands meet at the valence top, to within 5 meV."]}, "run_times": {"this_property": ["r²SCAN+rVV10 single point with band energies (12 atoms, 36 k-points, bands at 24 k-points): 18 s on 4 vCPUs (Intel Xeon).", "r²SCAN+rVV10 single point with band energies, 5 runs (12 atoms, 36 k-points): from 10 s (bands at 131 k-points) to 32 s (bands at 320 k-points) on 16 vCPUs, summing to 84 s.", "BoltzTraP2, band interpolation and Boltzmann transport (12 atoms, 7 bands, 554 irreducible k-points): 16 s on 4 vCPUs (AMD EPYC).", "Together these used 25 vCPU-minutes."]}}